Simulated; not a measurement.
{"formula": "HfFeP", "space_group": "Pnma", "property": "Bader charges", "method": {"name": "r²SCAN, with Bader's analysis of the density", "program": "our DFT code", "known_error": "In our tests on over 100 crystals, our DFT code's and VASP's mean charges of an element differed by 0.01 e in the median, and by about 0.3 e at most, in perchlorates, where our DFT code's match a calculation with all the electrons."}, "notes": ["A Bader charge is not an oxidation state: in a salt it's usually smaller, and in an alloy it also counts how the atoms share the space.", "Our own script averages the atoms' charges, and gives any maximum of the density on a bond between two like atoms of a non-metal or metalloid to those atoms.", "Electrons between the atoms, as in an electride, count as an atom's unless the density has a maximum there.", "The values leave out spin–orbit coupling.", "The remaining notes are on the crystal's structure and ground state.", "r²SCAN puts the magnetic metals Cr, Fe and Co too low in energy beside many of their compounds, so one that has been made can seem unstable, most of all where that element is among its competing phases.", "r²SCAN can give a metal moments that are too large, or that the real one lacks, and can choose the wrong order."], "values": {"mean_charges_e": {"Hf": 1.54, "Fe": 0.05, "P": -1.6}, "mean_basin_volumes_Å3": {"Hf": 13.0, "Fe": 11.8, "P": 17.3}}, "structure": {"cell": {"a": 6.339, "b": 3.553, "c": 7.484}, "sites": [["Hf", "4c", 0.032, 0.25, 0.1732], ["Fe", "4c", 0.1334, 0.25, 0.5642], ["P", "4c", 0.2677, 0.25, 0.8746]], "relaxed_in": "r²SCAN", "starting_structure": "a calculated one from the Materials Project"}, "ground_state": {"method": "r²SCAN", "program": "our DFT code", "energy_above_hull_meV_per_atom": 19, "magnetic_order": "antiferromagnetic"}, "notes_on_the_results": {"notes": ["The remaining notes are on the crystal's structure and ground state.", "The crystal lies 19 meV per atom above another structure of this formula, one built by analogy with a form of HfRuP, in space group P-62m."]}, "run_times": {"this_property": ["Our DFT code, r²SCAN single point with Bader charges (12 atoms, 540 k-points, spin-polarised): 64 s on 16 vCPUs (AMD EPYC)."]}}